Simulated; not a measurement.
{"formula": "BaV2O5(SeO3)", "space_group": "Pnma", "property": "an insulator's quasiparticle gap, as photoemission measures it", "method": {"name": "G₀W₀, starting from the crystal as relaxed in r²SCAN", "program": "dft", "settings": {"start": "r²SCAN"}, "as_run": ["G₀W₀ from r²SCAN, by the DFT code, on the structure that r²SCAN relaxed in the DFT code, with the screening's full dependence on frequency and without spin–orbit coupling or phonons."], "by_quantity": ["band gap, least direct gap: G₀W₀ from r²SCAN"], "in_general": "One step of many-body perturbation theory corrects a starting functional's band edges for screened exchange and correlation. Excitons, phonons and spin–orbit coupling, which usually lower absorption edges, are left out. Started from r²SCAN it averaged 0.1 eV above 24 simple solids' measured gaps, and started from HSE06 0.3, scattering by 0.2. Those tests extrapolated the basis, where this calculation takes the DFT code's correction for it, and their errors needn't hold where compact d or f levels form a band edge. The DFT code calculates the quasiparticle levels. Our own scripts extrapolate them in k-points, apply the DFT code's correction for the incomplete basis, interpolate the corrections onto the crystal's denser bands, and for heavy atoms may estimate spin–orbit coupling from its effect in r²SCAN."}, "notes": ["G₀W₀ from r²SCAN, by the DFT code, on the structure that r²SCAN relaxed in the DFT code, with the screening's full dependence on frequency and without spin–orbit coupling or phonons."], "caution": "Some of these results are doubtful; see the notes after them.", "structure": {"cell": {"a": 14.051, "b": 5.366, "c": 9.02}, "sites": [["Ba", "4c", 0.0784, 0.25, 0.199], ["V", "4c", 0.2868, 0.25, 0.4404], ["V", "4c", 0.3391, 0.25, 0.0313], ["Se", "4c", 0.1021, 0.25, 0.7798], ["O", "4c", 0.2754, 0.25, 0.1878], ["O", "4c", 0.3043, 0.25, 0.614], ["O", "4c", 0.451, 0.25, 0.079], ["O", "4c", 0.4851, 0.25, 0.7373], ["O", "8d", 0.112, 0.0041, 0.9061], ["O", "8d", 0.1932, 0.0133, 0.4226]], "relaxed_in": "r²SCAN", "starting_structure": "a measured one from the Crystallography Open Database"}, "values": {"band_gap_by_G₀W₀_from_r²SCAN_in_eV": 3.45, "least_direct_gap_by_G₀W₀_from_r²SCAN_in_eV": 3.45, "excess_of_the_least_direct_gap_over_the_band_gap_by_G₀W₀_from_r²SCAN_in_eV": 0}, "notes_on_the_results": {"notes": ["Band gap by G₀W₀: 3.45 eV, direct, at Γ. Other k-points, in another valley or along a flat band, lie so near an edge in energy that whether the gap is direct is too close to tell. Taken at face value, the valence band is 0.03 eV lower at the zone-boundary point k = (0, 0, 0.5) than at Γ, and the conduction band is 0.04 eV higher at the zone-boundary point k = (0, 0, 0.5) than at Γ. In r²SCAN the valence-band top lies elsewhere, at the zone-boundary point k = (0, 0.5, 0.5). G₀W₀ puts the band there 0.12 eV below its own top. Here k is in the reciprocal axes of the conventional cell.", "In r²SCAN, G₀W₀'s two edge states lie 2.26 eV apart. With bare exact exchange in place of r²SCAN's exchange and correlation they would lie 14.5 eV apart, so screening takes back 11.0 eV. The quasiparticles' weights Z are 0.72 at the top and 0.72 at the bottom.", "Convergence: 16 k-points, with the screening and the empty bands cut off at 100 eV, give an unconverged 3.71 eV between the final edge states. Extrapolating the mesh, from 6 and 16 points, changes that by 0.00 eV. The DFT code's own correction for the incomplete basis, taken from two further runs on that finer mesh, one without it and one with it and with the program's own choice of bands and screening cutoff, changes those states' separation by −0.26 eV. The numerical error is about ±0.25 eV, mostly from the basis. That error's share from the basis isn't measured for this crystal, but is taken as 40% of the correction, and at least 0.25 eV.", "The compact d levels of V converge very slowly with the basis in GW, so where they form a band edge, the gap rests on the DFT code's correction for that basis, and may be off by a few tenths of an eV. But its accuracy isn't established for V, where the error may be larger. Spin–orbit coupling changes r²SCAN's gap by under 0.02 eV."], "on_the_method": {"caveats": ["The compact d levels of V converge very slowly with the basis in GW, so where they form a band edge, the gap rests on the DFT code's correction for that basis, and may be off by a few tenths of an eV. But its accuracy isn't established for V, where the error may be larger.", "The numerical error is about ±0.25 eV, mostly from the basis. That error's share from the basis isn't measured for this crystal, but is taken as 40% of the correction, and at least 0.25 eV."], "uncertainty_of_the_calculation": {"band gap": "0.25 eV"}}}, "run_times": {"this_calculation": ["G₀W₀@r²SCAN quasiparticle energies with their ground state (48 atoms, 6 k-points, 1,744 bands, 100 eV screening cutoff): 2.8 min on 16 vCPUs (Intel Xeon).", "G₀W₀@r²SCAN quasiparticle energies with their ground state (48 atoms, 16 k-points, 1,744 bands, 100 eV screening cutoff): 2.0 min on 60 vCPUs (AMD EPYC).", "G₀W₀@r²SCAN quasiparticle energies without the basis correction, with their ground state (48 atoms, 16 k-points, 1,744 bands, 100 eV screening cutoff): 8.1 min on 16 vCPUs (Intel Xeon).", "G₀W₀@r²SCAN quasiparticle energies with the basis correction, with their ground state (48 atoms, 16 k-points, 1,130 bands, 100 eV screening cutoff): 8.8 min on 16 vCPUs (Intel Xeon).", "r²SCAN single point with band energies (48 atoms, 16 k-points, bands at 3 k-points): 19 s on 16 vCPUs (Intel Xeon).", "r²SCAN+SOC single point with band energies (48 atoms, 16 k-points, with a search for the band edges over many further k-points): 71 s on 16 vCPUs (Intel Xeon).", "Together these used 7.7 vCPU-hours."]}}